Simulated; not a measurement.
{"formula": "Mo2(PO4)(P2O7)", "space_group": "C2", "property": "relaxed structure and formation energy", "method": {"name": "r²SCAN+U (U = 2.7 eV on Mo)", "program": "dft", "known_error": "On oxides and halides with a U in our tests, it missed measured formation enthalpies by 0.03 eV per atom and volumes by 1% on average. Its competing phases and elements may have used any of our builds. Put on one zero, their energies agreed within 0.13 meV per atom in nine of ten, but about one magnetic run in fifty ended in another state."}, "notes": ["The hull is built from a list of measured and predicted phases of these elements, in the same method. Most of those were relaxed by a learned potential and then loosely by DFT, which in a few left the potential's cell as it was.", "The energies of the metals with a U, and of O₂, F₂ and Cl₂, each have a shift that is fitted to measured formation enthalpies.", "A label such as Mo1 counts that element's sites, in the structure's order.", "The formation energy is relative to Mo's fitted energy, black P (measured enthalpies usually start from red P or else from white P, which lies higher) and O₂'s fitted energy.", "The relaxed crystal is itself among the listed phases, one from the Materials Project.", "Its gap is called direct or indirect in the zone of the magnetic cell, which is twice as large as the crystal's primitive cell and folds its bands.", "The gap in r²SCAN+U may be too narrow, but a U on Mo or W can also open a gap in a crystal that is really a metal.", "r²SCAN+U can choose the wrong magnetic order, or give one to a crystal that really has none."], "caution": "Some of these results are doubtful; see the notes after them.", "structure": {"cell": {"a": 11.88, "b": 8.754, "c": 9.089, "beta": 113.79}, "sites": [["Mo", "4c", 0.1223, 0, 0.2877], ["Mo", "4c", 0.1283, 0.5206, 0.7887], ["P", "2a", 0, 0.7222, 0], ["P", "2b", 0, 0.8007, 0.5], ["P", "4c", 0.1077, 0.3246, 0.4596], ["P", "4c", 0.1085, 0.2012, 0.9653], ["O", "2a", 0, 0.2792, 0], ["O", "2b", 0, 0.2496, 0.5], ["O", "4c", 0.0498, 0.0934, 0.8242], ["O", "4c", 0.0498, 0.4322, 0.3206], ["O", "4c", 0.0757, 0.8259, 0.1448], ["O", "4c", 0.0804, 0.7106, 0.6449], ["O", "4c", 0.0866, 0.9056, 0.4543], ["O", "4c", 0.0904, 0.6268, 0.9619], ["O", "4c", 0.1765, 0.1928, 0.4256], ["O", "4c", 0.1824, 0.1082, 0.1214], ["O", "4c", 0.1845, 0.3253, 0.9399], ["O", "4c", 0.1911, 0.409, 0.6151]], "relaxed_in": "r²SCAN+U (U = 2.7 eV on Mo)", "before_relaxation": {"source": "a calculated one from the Materials Project", "space_group": "C2", "cell": {"a": 12.141, "b": 8.918, "c": 9.12, "beta": 114.47}, "sites": [["Mo", "4c", 0.1215, 0, 0.2932], ["Mo", "4c", 0.127, 0.5201, 0.7942], ["P", "2a", 0, 0.7227, 0], ["P", "2b", 0, 0.7998, 0.5], ["P", "4c", 0.107, 0.326, 0.4601], ["P", "4c", 0.1077, 0.1971, 0.9655], ["O", "2a", 0, 0.2716, 0], ["O", "2b", 0, 0.2541, 0.5], ["O", "4c", 0.0501, 0.0938, 0.8201], ["O", "4c", 0.0497, 0.4283, 0.3158], ["O", "4c", 0.0703, 0.825, 0.1485], ["O", "4c", 0.0733, 0.7107, 0.6497], ["O", "4c", 0.0916, 0.9036, 0.4662], ["O", "4c", 0.0939, 0.6279, 0.9725], ["O", "4c", 0.1756, 0.1937, 0.4314], ["O", "4c", 0.1819, 0.1024, 0.1219], ["O", "4c", 0.1824, 0.3225, 0.9443], ["O", "4c", 0.1896, 0.414, 0.6153]]}}, "values": {"formation_energy_eV_per_atom": -2.322, "energy_above_hull_meV_per_atom": 20, "band_gap_eV": 1.13, "gap_is_direct": false, "least_direct_gap_eV": 1.16, "density_g_per_cm3": 3.54, "volume_Å3_per_atom": 13.51, "magnetic_order": "antiferromagnetic", "kind_of_order_is_decided_in_this_method": true, "net_moment_μB_per_formula_unit": 0.0, "dimensions_of_bonding": 3, "is_polar": true, "nearest_neighbours_Å": {"P–O": 1.49, "Mo–O": 1.92}, "neighbours": {"Mo1": "6 O at 1.92 to 2.18 Å [MoO₆ octahedron, uneven bonds, angles 83 to 96°]", "Mo2": "6 O at 2.03 to 2.23 Å [MoO₆ octahedron, angles 80 to 94°]", "P1, P2, P3 and P4": "4 O at 1.49 to 1.61 Å", "O1 and O2": "2 P at 1.60 to 1.61 Å (129 to 132° apart)", "O3, O4, O5, O6, O7, O8, O9 and O11": "1 P at 1.49 to 1.56 Å and 1 Mo at 1.92 to 2.13 Å (P–O–Mo 129 to 160°)", "O10 and O12": "1 P at 1.55 to 1.56 Å and 2 Mo at 2.14 to 2.23 Å"}, "shortest_distances_of_other_pairs_Å": {"Mo–Mo": 3.31}, "lowest_mixture_of_other_formulas": [{"formula": "MoP2O7", "space_group": "P2_1", "share_of_atoms": 0.625, "formation_energy_eV_per_atom": -2.345, "structure_is_from": "the Materials Project"}, {"formula": "MoPO4", "space_group": "Cmcm", "share_of_atoms": 0.375, "formation_energy_eV_per_atom": -2.339, "structure_is_by_analogy": true}], "energy_above_that_mixture_meV_per_atom": 20}, "notes_on_the_results": {"notes": ["DFT reaches this structure both by itself and after a learned potential has taken the relaxation's first steps. No distortion of lower symmetry was looked for, except any that an order of spins or orbitals brings, so the crystal may be unstable against one.", "Through its 6 O, each Mo shares an edge with 1 Mo, and corners with 6 P. Through their 4 O, P1 and P2 each share corners with 4 Mo. Through their 4 O, P3 and P4 each share corners with 4 Mo and 1 P (P–O–P 129 to 132°).", "Another structure of this formula, one from the Materials Project in space group Cc, lies 3 meV per atom above the crystal, which counts as a tie, and has nearly the same volume.", "Occupations of the d shells' natural orbitals, out of 1 for each spin, with U = 2.7 eV on Mo: Mo1, majority 0.98, 0.97, 0.34, 0.32, 0.29 and minority 0.31, 0.28, 0.20, 0.14, 0.13; Mo2, majority 0.98 × 2, 0.97, 0.27, 0.25 and minority 0.24, 0.22, 0.10, 0.09, 0.08.", "The electrons with a U may settle in several states, and this is the lowest that a search found in this cell.", "A U works against bonds between atoms of Mo or W, and favours moments in their place. In our tests the U stretched the Mo–Mo pairs of four halides 0.6 to 0.7 Å beyond their measured lengths, which r²SCAN alone missed by 0.2 to 0.3. It stretched two other crystals' by 0.2, and left several as they were. In this crystal, atoms of Mo or W have moments, and their polyhedra share edges or faces. Not all such neighbours really bond. But if these do, their moments, their couplings and the gap may be false, and a form with shorter bonds may be more stable. An oxide may also seem much more stable than it is: of 36 with such moments, the U lowered the energy above the hull in 28, and by over 100 meV per atom in 11."]}, "run_times": {"relaxation_and_ground_state": ["The learned potential PET-MAD, first guess at the structure, which DFT may not use (32 atoms): 15 s on 4 vCPUs (Intel Xeon).", "r²SCAN+U single point, 45 runs: from 16 s (32 atoms, 32 k-points, spin-polarised, light settings) to 3.5 min (64 atoms, 64 k-points, spin-polarised) on 16 vCPUs (AMD EPYC), summing to 34 min.", "r²SCAN+U single point, 2 runs (32 atoms, light settings): 25 s (18 k-points) and 40 s (32 k-points) on 4 vCPUs (AMD EPYC).", "r²SCAN+U search for the lowest filling of the orbitals, 2 runs (32 atoms, 9 k-points, spin-polarised, light settings): 2.9 to 3.3 min each on 4 vCPUs (AMD EPYC).", "r²SCAN+U search for the lowest filling of the orbitals, 2 runs (64 atoms, 4 k-points, spin-polarised, light settings): 24 s to 4.4 min each on 16 vCPUs (AMD EPYC).", "r²SCAN+U relaxation, 14 runs: from 17 s (32 atoms, 100 k-points, 2 steps) to 3.5 min (32 atoms, 30 k-points, spin-polarised, 17 steps) on 16 vCPUs (AMD EPYC), summing to 19 min.", "r²SCAN+U single point with band energies, 2 runs (64 atoms, 64 k-points, spin-polarised): 2.2 min (bands at 21 k-points) and 4.3 min (bands at 50 k-points) on 16 vCPUs (AMD EPYC).", "Together these used 18 vCPU-hours."]}}